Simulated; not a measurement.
{"material": "amorphous Zn₄₈Al₂₆In₁₉Sn₇ oxide", "family": "amorphous oxide semiconductors", "design": {"base": "Zn", "second": "In", "second_percent": 19, "third": "Al", "third_percent": 26, "fourth": "Sn", "fourth_percent": 7}, "nominal_atomic_percent": {"Al": 11.33, "In": 8.28, "O": 56.43, "Sn": 3.05, "Zn": 20.92}, "method": "One cell of this glass, which learned potentials quenched from the melt and DFT then relaxed. One cell's values scatter about the glass's. Springs kept the hot anions from pairing. So fast a quench leaves more disorder than a real glass has, and the composition may really crystallise or unmix. VASP then calculated the cells in r²SCAN+rVV10 at one k-point, without spin. A cell counts as relaxed if no force is over 0.15 eV/Å. A learned potential proposes how the ions follow a strain or a field, and directions in which it slides are pinned. That can leave one cell's modulus a fifth too high. The moduli are Voigt's averages, an upper bound. Neighbours are counted within 1.32 times the cation's usual distance to its three nearest anions, and their means are over the cations. The mean bond length averages each kind of bond's median. The formation energy is from the elements' crystals and molecules, whose runs had their own cutoff and k-meshes, with no correction. The electrons' responses are plain r²SCAN's. ε∞ is from our DFT code, by perturbation theory on a 3×3×3 mesh, with the cells as VASP had relaxed them. The ions' part of κ is VASP's, with Born charges from a finite field at one k-point. The spectrum is VASP's, of independent electrons on a 3×3×3 mesh, with the empty bands raised by HSE06's shift. Tauc's line is fitted where α is 30,000 to 200,000 per cm, and no gap is given where it ends well below the cells' lowest transitions. The index is at 633 nm, from our DFT code's ε∞, with that spectrum's dispersion.", "check_against_measurements": {"summary": "Against measurements on dense films and bulk glasses of oxides and oxynitrides, this method's mean error, and its root-mean-square error in a change, were: density 1% low and 5% (45 cases); Young's modulus 18% low and 21% (29 cases); index 1% high and 3% (34 cases); dielectric constant κ 3% low and 37% (76 cases); Tauc gap 13% low and 23% (31 cases, and 1 with no value). Over amorphous materials of all sorts, they were 1% high and 2% for 50 bond lengths, and 1% high and 13% for 53 coordination numbers. No formation energy or thermal conductivity was compared. Those cases had ε∞ from VASP's finite field at one k-point, so the index and κ with our DFT code's ε∞ haven't been compared with measurements.", "properties": {"density": {"bar": "met", "least_change_taken_as_resolved": "12%"}, "Young's modulus": {"bar": "missed, with an error in a change of 21% (23% among films), against a bar of 11% and 64% for predicting no change", "least_change_taken_as_resolved": "26%"}, "refractive index": {"bar": "missed, with an error in a change of 4.1% among films, against a bar of 3.5% and 19% for predicting no change", "least_change_taken_as_resolved": "7%"}, "dielectric constant κ": {"bar": "missed, with an error in a change of 37% (45% among films), against a bar of 15% and 90% for predicting no change", "least_change_taken_as_resolved": "57%"}, "mean bond length": {"bar": "missed, with an error in a change of 2.7% among films, against a bar of 2% and 22% for predicting no change", "least_change_taken_as_resolved": "4%"}, "mean coordination number": {"bar": "missed, with an error in a change of 13% (15% among films), against a bar of 10% and 69% for predicting no change", "least_change_taken_as_resolved": "17%"}}}, "atoms_in_the_cell": {"Al": 12, "In": 8, "O": 57, "Sn": 3, "Zn": 21}, "density_g_per_cm3": 5.314, "youngs_modulus_gpa": 105.574, "mean_coordination": 4.614, "mean_bond_length_angstrom": 1.979, "formation_energy_ev_per_atom": -2.1, "static_dielectric_constant": 14.057, "refractive_index": 1.994, "bulk_modulus_gpa": 106.679, "shear_modulus_gpa": 39.539, "electronic_dielectric_constant": 3.819, "hse06_gap_between_levels_at_gamma_ev": 2.707, "failures": [], "structure_from_the_learned_potential": {"cubic_cell_side_angstrom": 10.694, "positions_angstrom": {"Al": [[8.87, 9.349, 6.588], [3.64, 8.216, 8.675], [3.619, 8.719, 1.313], [4.98, 0.52, 4.543], [9.376, 6.916, 10.077], [4.221, 2.961, 5.991], [6.463, 3.831, 0.027], [10.106, 0.99, 7.876], [4.788, 2.066, 8.682], [7.761, 1.582, 8.902], [5.964, 8.737, 6.439], [2.315, 6.483, 3.047]], "In": [[9.877, 2.955, 0.233], [4.477, 1.285, 1.207], [6.474, 7.319, 10.466], [4.192, 5.231, 8.581], [1.62, 2.62, 3.321], [9.128, 3.776, 4.918], [2.221, 9.686, 3.58], [2.316, 0.179, 6.663]], "O": [[7.19, 0.265, 10.057], [10.403, 9.029, 3.209], [8.552, 3.906, 1.59], [2.074, 7.982, 2.112], [4.861, 4.375, 6.809], [10.073, 6.491, 0.911], [8.306, 6.068, 8.969], [0.693, 6.11, 3.646], [3.092, 6.472, 4.653], [6.049, 2.696, 1.307], [7.974, 10.021, 2.228], [6.83, 7.411, 3.106], [6.143, 7.116, 5.789], [0.373, 3.325, 4.795], [2.825, 6.815, 7.928], [6.242, 1.412, 7.958], [9.509, 1.145, 9.562], [3.068, 3.504, 4.754], [5.102, 3.577, 9.569], [7.77, 3.16, 9.719], [1.655, 1.511, 10.351], [5.06, 7.04, 9.064], [0.671, 3.68, 1.643], [0.829, 0.682, 3.221], [4.431, 0.79, 9.863], [0.04, 9.582, 0.201], [5.466, 0.463, 2.857], [2.249, 9.569, 8.241], [8.726, 10.462, 5.245], [1.539, 8.95, 5.438], [8.662, 1.812, 7.282], [6.43, 5.471, 0.663], [10.502, 3.9, 9.109], [8.664, 5.462, 3.778], [5.792, 4.939, 3.908], [9.224, 7.756, 5.887], [0.943, 1.569, 7.366], [3.254, 0.43, 4.833], [2.95, 10.429, 1.601], [10.681, 7.203, 8.932], [0.643, 5.837, 6.621], [2.434, 4.437, 9.49], [7.331, 9.281, 7.388], [5.562, 1.984, 5.292], [4.24, 8.545, 3.126], [3.203, 5.418, 2.02], [4.707, 9.22, 7.591], [5.911, 9.78, 4.988], [3.573, 2.037, 7.392], [8.186, 4.703, 6.508], [8.308, 8.321, 10.454], [5.452, 8.803, 0.899], [9.585, 1.09, 1.491], [3.138, 8.625, 10.318], [8.368, 1.97, 4.033], [10.085, 9.942, 7.673], [3.29, 2.753, 2.042]], "Sn": [[9.481, 0.159, 3.433], [8.79, 10.258, 0.281], [6.172, 9.244, 2.771]], "Zn": [[2.678, 10.593, 9.911], [8.693, 4.227, 8.36], [1.533, 4.825, 5.244], [0.04, 7.712, 4.615], [9.503, 6.406, 7.281], [7.901, 7.042, 4.656], [6.352, 5.116, 5.89], [4.267, 4.132, 3.104], [10.101, 5.164, 2.326], [0.952, 0.513, 1.131], [1.119, 5.618, 8.587], [7.532, 2.444, 2.408], [0.545, 9.014, 8.977], [7.153, 5.389, 2.471], [5.962, 10.225, 8.741], [0.185, 8.09, 1.546], [4.961, 6.834, 4.144], [7.4, 1.303, 5.857], [1.513, 2.754, 8.832], [2.185, 7.282, 6.211], [2.391, 4.166, 0.751]]}}, "structure_relaxed_by_dft": {"cubic_cell_side_angstrom": 10.667, "positions_angstrom": {"Al": [[8.838, 9.327, 6.564], [3.622, 8.184, 8.657], [3.623, 8.679, 1.3], [4.986, 0.519, 4.506], [9.29, 6.893, 10.097], [4.243, 2.955, 5.95], [6.417, 3.825, 0.061], [10.092, 1.011, 7.833], [4.792, 2.038, 8.634], [7.755, 1.597, 8.858], [5.938, 8.721, 6.419], [2.298, 6.464, 3.034]], "In": [[9.84, 2.969, 0.24], [4.469, 1.269, 1.169], [6.464, 7.199, 10.463], [4.18, 5.21, 8.579], [1.629, 2.612, 3.307], [9.135, 3.746, 5.029], [2.238, 9.679, 3.567], [2.357, 0.177, 6.662]], "O": [[7.188, 0.283, 10.013], [10.357, 9.035, 3.161], [8.495, 3.95, 1.551], [2.08, 7.977, 2.13], [4.88, 4.345, 6.817], [10.146, 6.462, 0.875], [8.008, 5.995, 9.337], [0.677, 6.102, 3.627], [3.074, 6.449, 4.639], [6.04, 2.653, 1.32], [7.948, 10.064, 2.229], [6.884, 7.392, 3.044], [6.13, 7.11, 5.746], [0.395, 3.308, 4.795], [2.781, 6.785, 7.938], [6.252, 1.393, 7.9], [9.494, 1.172, 9.514], [3.095, 3.492, 4.715], [5.073, 3.532, 9.553], [7.719, 3.141, 9.716], [1.677, 1.521, 10.328], [5.04, 7.026, 9.03], [0.655, 3.66, 1.65], [0.837, 0.684, 3.237], [4.429, 0.742, 9.796], [0.064, 9.572, 0.159], [5.439, 0.438, 2.821], [2.214, 9.518, 8.221], [8.704, 10.453, 5.238], [1.554, 8.936, 5.42], [8.667, 1.872, 7.227], [6.185, 5.409, 0.792], [10.444, 3.963, 9.107], [8.645, 5.391, 3.838], [5.779, 4.928, 3.933], [9.224, 7.765, 5.822], [0.97, 1.573, 7.351], [3.264, 0.434, 4.81], [2.953, 10.397, 1.581], [10.458, 7.134, 8.786], [0.726, 5.776, 6.589], [2.421, 4.414, 9.466], [7.31, 9.229, 7.381], [5.577, 1.991, 5.235], [4.263, 8.499, 3.108], [3.187, 5.406, 2.008], [4.663, 9.204, 7.556], [5.918, 9.766, 4.974], [3.598, 2.001, 7.33], [8.235, 4.835, 6.587], [8.288, 8.325, 10.507], [5.443, 8.768, 0.862], [9.586, 1.111, 1.478], [3.103, 8.567, 10.296], [8.385, 1.999, 4.036], [10.047, 9.935, 7.641], [3.288, 2.737, 2.014]], "Sn": [[9.459, 0.194, 3.43], [8.777, 10.249, 0.28], [6.181, 9.212, 2.726]], "Zn": [[2.648, 10.543, 9.885], [8.597, 4.347, 8.463], [1.61, 4.791, 5.215], [0.067, 7.734, 4.552], [9.589, 6.338, 7.085], [7.897, 7.03, 4.62], [6.344, 5.137, 5.901], [4.304, 4.112, 3.035], [10.059, 5.157, 2.337], [0.962, 0.526, 1.132], [1.093, 5.605, 8.596], [7.534, 2.456, 2.416], [0.497, 8.941, 8.918], [7.14, 5.356, 2.493], [5.939, 10.171, 8.755], [0.212, 8.094, 1.509], [4.946, 6.807, 4.106], [7.365, 1.281, 5.853], [1.495, 2.762, 8.815], [2.192, 7.264, 6.2], [2.378, 4.141, 0.745]]}}, "run_times": ["r²SCAN response to a field in our DFT code, 4 runs (101 atoms): 24 to 31 s each on one H100."]}